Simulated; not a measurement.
{"formula": "Na3YBr6", "space_group": "P2_1/c", "property": "refractive index and optical absorption", "method": {"name": "r²SCAN+rVV10 by independent particles, moved to HSE06's gap, without excitons, local fields, phonons or spin–orbit coupling", "program": "dft", "known_error": "In our tests on 54 crystals with direct gaps over 1.2 eV, it missed the refractive index measured below the gap by 3% on average, while Abbe numbers were about a quarter too high, and absorption near the edge was often only half the measured."}, "notes": ["The onsets rest on HSE06's gap, which is too narrow in such halides, and leave out excitons, which lower a real edge and so take back part of that error. In our tests on five, that gap lay from 1.5 eV under the measured edge of absorption to 0.3 above it.", "The remaining notes are on the crystal's structure and ground state.", "The gap of a halide in r²SCAN+rVV10 is typically 25 to 35% too narrow, by our tests."], "caution": "Some of these results are doubtful; see the notes after them.", "values": {"refractive_index_at_long_wavelengths": 1.78, "electronic_permittivity": 3.18, "refractive_index_at_589_nm": 1.82, "birefringence_at_long_wavelengths": 0.008, "birefringence_at_589_nm": 0.01, "abbe_number": 31, "onset_of_direct_absorption_at_1_per_μm_eV": 5.65, "onset_above_band_gap_eV": 0.11, "onset_of_direct_absorption_at_10_per_μm_eV": 5.73, "direct_absorption_at_589_nm_per_μm": 0, "efficiency_of_an_ideal_solar_cell_0.5_μm_thick_by_direct_absorption_percent": 0.0}, "structure": {"cell": {"a": 7.046, "b": 7.655, "c": 12.649, "beta": 122.91}, "sites": [["Na", "2a", 0, 0, 0], ["Na", "4e", 0.204, 0.0972, 0.7435], ["Y", "2d", 0.5, 0, 0.5], ["Br", "4e", 0.1058, 0.1786, 0.4288], ["Br", "4e", 0.2575, 0.688, 0.423], ["Br", "4e", 0.4077, 0.0574, 0.2574]], "relaxed_in": "r²SCAN+rVV10", "starting_structure": "a calculated one from the Materials Project"}, "ground_state": {"method": "r²SCAN+rVV10", "program": "dft", "energy_above_hull_meV_per_atom": 7, "magnetic_order": "none"}, "notes_on_the_results": {"notes": ["Every transition is moved up by 0.75 eV, which makes the least direct gap 5.54 eV, as in HSE06. That is also its band gap.", "The transition across r²SCAN+rVV10's least direct gap, at Γ, is weak: its Kane energy 2|p|²/m is 0.16 eV, as a mean over polarisations. The first transition at that point whose mean Kane energy is 1 eV or more lies 0.30 eV higher.", "The polarisations' onsets lie close together: their spread, from where one reaches 1 per μm to where all do, is 0.07 eV.", "Up to 13 eV, the mean ε₂, smoothed, has peaks of 3.9 at 6.0 eV, 4.8 at 8.8 eV and 3.7 at 11.1 eV.", "Spin–orbit coupling, which is left out, narrows the least direct gap by 0.14 eV, and may move the onsets by as much."]}, "run_times": {"this_property": ["HSE06 single point with band energies (20 atoms, 12 k-points, bands at 6 k-points): 32 s on 16 vCPUs (AMD EPYC).", "r²SCAN+rVV10 single point with independent-particle optics, 2 runs (20 atoms, 36 k-points): 17 s (1 k-point for the optics, 66 empty bands) and 2.6 min (111 empty bands) on 16 vCPUs (AMD EPYC).", "Together these used 55 vCPU-minutes."]}}